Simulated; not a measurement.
{"formula": "IrSb3", "space_group": "Im-3", "property": "a calculation that gave no result", "of": "the gap in a hybrid that is tuned to an exact condition in this crystal", "method": {"name": "an optimally tuned hybrid, starting from the crystal as relaxed in r²SCAN", "program": "Our DFT code; Quantum ESPRESSO 7.5 and the patched development version 8.0dev_s227 for the tuning; Wannier90 4.0.3", "in_general": "It is a PBE-based variant of Wing et al.'s hybrid (arXiv:2012.03278). Exact exchange has a share 1/ε∞ at long range. At short range it is tuned until removing an electron from a valence Wannier function costs its level's depth. Elements beyond Ni bring spin–orbit coupling. On 16 simple solids' measured cells, ours missed measured gaps by 0.13 eV on average, 0.4 at worst, allowing for omitted zero-point motion. Quantum ESPRESSO gives the energies, Wannier90 the function, pydefect the images' term and our DFT code the bands. Our own scripts find the share and the function's level and spread, and take spin–orbit coupling and off-mesh edges from a simpler hybrid."}, "notes": ["Its times may leave out other runs that it had begun."], "structure": {"cell": {"a": 9.327}, "sites": [["Ir", "8c", 0.25, 0.25, 0.25], ["Sb", "24g", 0, 0.1534, 0.3397]], "relaxed_in": "r²SCAN", "starting_structure": "a measured one from the Crystallography Open Database"}, "notes_on_the_results": {"notes": ["The electrons did not reach self-consistency in the tuning's supercell."]}, "run_times": {"this_calculation": ["Our DFT code, r²SCAN DFPT permittivity and Born charges with their ground state (16 atoms, 5×5×5 k-mesh, 9×9×9 k-mesh for the density and further k-points of its own for the field's response): 77 s on 16 vCPUs (AMD EPYC)."]}}